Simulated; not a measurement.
{"formula": "TbPO4", "space_group": "I4_1/amd", "property": "the elastic constants, and the bulk, shear and Young's moduli", "method": {"name": "small strains, starting from the crystal as relaxed in MS2", "program": "VASP 6.6.1", "run_in": "MS2", "as_run": ["VASP strained the relaxed crystal, in MS2."], "by_quantity": ["bulk modulus: MS2, Hill's mean"], "in_general": "The cell is strained slightly along each independent direction, its atoms are relaxed, and the elastic constants are read from the stresses, in the ground state's own method and magnetic order. The moduli are Hill's means for a dense polycrystal at 0 K. They say how a perfect crystal gives at first, and nothing of when it yields or breaks. Our DFT code, VASP or ABINIT gives the forces and stresses, and our own scripts fit the constants to them. Outside our DFT code they also relax the atoms, and they correct VASP's stress for its cutoff.", "caveats": ["Our PAW files hold the 4f electrons of Tb in the core, as those of a trivalent ion, so its 4f moments and levels are left out unless a method treats that shell by name."]}, "notes": ["VASP strained the relaxed crystal, in MS2."], "caution": "Some of these results are doubtful; see the notes after them.", "values": {"bulk_modulus_in_GPa": 150, "shear_modulus_in_GPa": 61, "Young's_modulus_in_GPa": 160}, "structure": {"origin_choice": 2, "cell": {"a": 6.912, "c": 6.014}, "sites": [["Tb", "4a", 0, 0.75, 0.125], ["P", "4b", 0, 0.25, 0.375], ["O", "16h", 0, 0.0756, 0.2156]], "relaxed_in": "MS2", "starting_structure": "a measured one from the Crystallography Open Database"}, "notes_on_the_results": {"notes": ["Elastic constants in GPa (atoms relaxed under strains of about 1%, x along a and y in the plane of a and b): C₁₁ = 265, C₁₂ = 33.8, C₁₃ = 108, C₃₃ = 372, C₄₄ = 70.1, C₆₆ = 16.5.", "A polycrystal, by Hill's mean: bulk modulus 150 GPa, shear modulus 60.5 GPa, Young's modulus 160 GPa, Poisson's ratio 0.32. The crystal is so anisotropic that the mean is only a rough guide, since Reuss's and Voigt's bounds put the shear modulus between 46.2 and 74.9 GPa."]}, "run_times": {"this_calculation": ["The learned potential PET-OMat, finite-difference Hessian to precondition DFT's relaxation, 4 runs (12 atoms): 8 to 9 s each on 4 vCPUs (Intel Xeon), summing to 35 s.", "VASP, MS2 relaxation in a fixed cell for the elastic constants, 4 runs (12 atoms, 5×5×5 k-mesh, 3 steps): 79 s to 2.3 min each on 16 vCPUs, summing to 7.5 min.", "Together these used 2.0 vCPU-hours."]}}